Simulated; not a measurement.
{"formula": "FePt3", "space_group": "Pm-3m", "property": "a calculation that gave no result", "of": "relaxed structure and ground state", "method": {"name": "optB88-vdW", "program": "VASP 6.6.1", "in_general": "The crystal is relaxed with density functional theory in VASP, a plane-wave PAW code, using optB88-vdW, a nonlocal van der Waals functional, with spin. DFT starts from a learned potential's guess (PET-MAD or PET-OMat) where that lies near the starting structure, and from the starting structure too where the guess goes far. A few collinear magnetic orders are tried wherever a moment survives, and the relaxation keeps the starting symmetry unless such an order lowers it. All this is at 0 K, for perfectly ordered crystals, without zero-point energy, spin–orbit coupling or a Hubbard U. VASP gives the energies, forces and stresses, and our own optimiser moves the atoms and the cell, with the stress corrected for the finite cutoff."}, "notes": ["Its times may leave out other runs that it had begun."], "structure": {"relaxed_in": null, "starting_structure": "a measured one from the Crystallography Open Database", "before_relaxation": {"space_group": "Pm-3m", "cell": {"a": 3.864}, "sites": [["Fe", "1a", 0, 0, 0], ["Pt", "3c", 0, 0.5, 0.5]]}}, "notes_on_the_results": {"notes": ["The electrons settled in another state when the bands were calculated."]}, "run_times": {"this_calculation": ["VASP, optB88-vdW single point, 11 runs: from 17 s (4 atoms, 500 k-points, light settings) to 13 min (8 atoms, 384 k-points, spin-polarised) on 16 vCPUs, summing to 37 min.", "The learned potential PET-OMat, finite-difference Hessian to precondition DFT's relaxation, 3 runs: from 10 s (4 atoms) to 10 s (8 atoms) on 4 vCPUs (AMD EPYC), summing to 30 s.", "VASP, optB88-vdW relaxation, 3 runs (spin-polarised): from 2.0 min (4 atoms, 500 k-points, 3 steps) to 27 min (8 atoms, 192 k-points, 5 steps) on 16 vCPUs, summing to 37 min.", "VASP, optB88-vdW single point with band energies, 3 runs (8 atoms, 384 k-points, bands at 121 k-points, spin-polarised): 4.0 to 6.0 min each on 16 vCPUs (AMD EPYC), summing to 16 min.", "Together these used 24 vCPU-hours."]}}